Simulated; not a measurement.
{"material": "amorphous Al₀.₈Sr₀.₂O₁.₀₂N₀.₂₅ on InP", "family": "amorphous insulators on silicon, germanium and other cubic channels", "design": {"channel": "InP", "host": "Al", "guest": "Sr", "share": 0.2, "nitrogen": 0.2}, "what": "one periodic stack of amorphous Al₀.₈Sr₀.₂O₁.₀₂N₀.₂₅ and InP(001), with two interfaces", "formula": "Al60In48Sr15N22O84P40", "method": "A stack is periodic, with two abrupt interfaces on InP(001), and has no native oxide, interlayer, hydrogen or fixed charge. Both of the channel's faces end in In. The insulator has just enough extra anions to take the electrons of the faces' cut bonds. The insulator was melted and quenched between the faces by the learned potential PET-MAD, with every mass set to 25 u, under restraints that keep the channel whole, its back bonds free of anions, the anions apart and the film unpolarised. Then r²SCAN relaxed it for up to about eight steps at one k-point, with the channel's inner planes held, and lined up the two sides by the potentials at their atoms. The insulator's edges are medians over 6 cells of the glass alone, which PET-MAD quenched and r²SCAN relaxed. They are from PBE0 with 1/ε∞ of exact exchange, in one snapshot of PET-MAD's zero-point and 300 K vibrations. The channel's edges are HSE06's at r²SCAN's lattice, with the valence edge raised as spin–orbit coupling raises r²SCAN's. The code is our DFT code, but for the channel's lattice and spin–orbit shift and the glass's ε∞, which are VASP's.", "check_against_measurements": {"summary": "This method failed its check, against internal photoemission from one group on 12 channels and photoemission from seven groups on silicon. Between channels, a change in the insulator's conduction edge over the channel's valence edge was 0.68 eV off (root mean square), where 0.5 was allowed and predicting no change gives 0.70. A change of insulator was 0.69 eV off for electrons, against 0.64, and 0.87 for holes, against 0.92. Without silica, both were about twice as far off as predicting no change. Against internal photoemission, the conduction edges of insulators other than silica lay 0.5 eV too low on silicon, on average, and 0.5 eV too high on germanium. Barriers for holes were 0.7 eV too high on average, and Al₂O₃'s and HfO₂'s on silicon 0.9 to 2.3 eV too high. Nine of the alloy channels weren't compared, SiGe among them. The channel's gap, which the barrier for electrons subtracts, is unchecked, as are the density, the permittivity and the bonds.", "properties": {}}, "caveats": ["The potential feels no long-range field, and it sets where the ions near the interface end up, and so the interface's dipole. Melting eight pairs again in r²SCAN moved their mean barriers by up to 0.7 eV, and the standard errors leave that out.", "A stack has a gap if r²SCAN gives it over 0.3 eV at its one k-point. The others are averaged in, and the mean is unsound if they are the majority.", "By our own rule, a cell is partly crystallised if its cations' strongest Bragg peak is over half a perfect crystal's. Glassy ones have 0.15 to 0.4 of it, and some lie between.", "The hybrid's gaps of these glasses can miss those of real films by about 2 eV either way. Silica's is 9.9 eV against a measured 8.9 (Afanas'ev and Stesmans, 2000)."], "against_photoemission": "This very pair wasn't compared. In the check's Al₂O₃ on InP, the insulator's conduction edge over the channel's valence edge is within 0.1 eV of one group's measured value, and the barrier for holes is 1.08 eV above what follows from that group's gap of the insulator. Nitrogen moves the valence edge, and this design may miss by another amount.", "this_stack": {"electron_barrier_ev": 1.979, "hole_barrier_ev": 2.179, "r2scan_gap_at_one_k_point_ev": 1.559}, "mean_of_all_stacks": {"electron_barrier_ev": 2.385, "hole_barrier_ev": 1.777, "percent_with_a_gap": 80.0}, "partly_crystallised": false, "strongest_bragg_peak_of_the_cations": 0.129, "mean_atom_of_the_channel_faces": {"bonds_to_insulator_anions": 2.312, "bonds_to_insulator_cations": 0.5, "bonds_along_the_face": 0.0, "share_with_under_four_bonds": 0.0}, "largest_force_left_ev_angstrom": 0.095, "quench_ps": 13.8, "structure_from_learned_potential": {"lattice_angstrom": [[11.81, 0.0, 0.0], [0.0, 11.81, 0.0], [0.0, 0.0, 34.91]], "sites_fractional": [["In", 0.0599, 0.0322, 0.4243], ["In", 0.275, 0.2642, 0.4289], ["In", 0.0267, 0.5299, 0.4134], ["In", 0.2616, 0.7789, 0.4306], ["In", 0.4863, 0.0067, 0.4129], ["In", 0.7235, 0.2638, 0.4294], ["In", 0.4852, 0.4868, 0.4198], ["In", 0.7057, 0.7236, 0.4132], ["P", 0.1305, 0.3692, 0.3824], ["P", 0.3674, 0.1399, 0.3767], ["P", 0.1346, 0.8807, 0.3806], ["P", 0.372, 0.6374, 0.3833], ["P", 0.6211, 0.3688, 0.3779], ["P", 0.879, 0.1309, 0.3905], ["P", 0.6255, 0.8864, 0.3746], ["P", 0.874, 0.6348, 0.378], ["In", 0.9989, 0.2518, 0.34], ["In", 0.2517, 0.0028, 0.3367], ["In", 0.0048, 0.7575, 0.3379], ["In", 0.2539, 0.5035, 0.3402], ["In", 0.5007, 0.2497, 0.3356], ["In", 0.764, 0.0111, 0.3383], ["In", 0.4947, 0.7471, 0.3373], ["In", 0.7505, 0.4988, 0.3385], ["P", 0.125, 0.125, 0.296], ["P", 0.375, 0.375, 0.296], ["P", 0.125, 0.625, 0.296], ["P", 0.375, 0.875, 0.296], ["P", 0.625, 0.125, 0.296], ["P", 0.875, 0.375, 0.296], ["P", 0.625, 0.625, 0.296], ["P", 0.875, 0.875, 0.296], ["In", 0.0, 0.0, 0.2537], ["In", 0.25, 0.25, 0.2537], ["In", 0.0, 0.5, 0.2537], ["In", 0.25, 0.75, 0.2537], ["In", 0.5, 0.0, 0.2537], ["In", 0.75, 0.25, 0.2537], ["In", 0.5, 0.5, 0.2537], ["In", 0.75, 0.75, 0.2537], ["P", 0.125, 0.375, 0.2114], ["P", 0.375, 0.125, 0.2114], ["P", 0.125, 0.875, 0.2114], ["P", 0.375, 0.625, 0.2114], ["P", 0.625, 0.375, 0.2114], ["P", 0.875, 0.125, 0.2114], ["P", 0.625, 0.875, 0.2114], ["P", 0.875, 0.625, 0.2114], ["In", 0.0, 0.25, 0.1691], ["In", 0.25, 0.0, 0.1691], ["In", 0.0, 0.75, 0.1691], ["In", 0.25, 0.5, 0.1691], ["In", 0.5, 0.25, 0.1691], ["In", 0.75, 0.0, 0.1691], ["In", 0.5, 0.75, 0.1691], ["In", 0.75, 0.5, 0.1691], ["P", 0.125, 0.125, 0.1269], ["P", 0.375, 0.375, 0.1269], ["P", 0.125, 0.625, 0.1269], ["P", 0.375, 0.875, 0.1269], ["P", 0.625, 0.125, 0.1269], ["P", 0.875, 0.375, 0.1269], ["P", 0.625, 0.625, 0.1269], ["P", 0.875, 0.875, 0.1269], ["In", 0.0011, 0.0001, 0.0856], ["In", 0.2469, 0.256, 0.082], ["In", 0.994, 0.507, 0.085], ["In", 0.2532, 0.7543, 0.0826], ["In", 0.5056, 0.989, 0.0833], ["In", 0.7504, 0.2499, 0.0873], ["In", 0.488, 0.5113, 0.0839], ["In", 0.7473, 0.7512, 0.0827], ["P", 0.1144, 0.3914, 0.0401], ["P", 0.3764, 0.1148, 0.0441], ["P", 0.1275, 0.8855, 0.0405], ["P", 0.385, 0.6449, 0.0362], ["P", 0.6294, 0.3848, 0.0491], ["P", 0.8716, 0.1247, 0.0467], ["P", 0.6255, 0.8663, 0.0344], ["P", 0.8786, 0.6333, 0.0396], ["In", 0.985, 0.2534, 0.0026], ["In", 0.2166, 0.0414, 0.998], ["In", 0.9887, 0.7812, 0.997], ["In", 0.217, 0.5555, 0.003], ["In", 0.5252, 0.2368, 0.0141], ["In", 0.7646, 0.9997, 0.9993], ["In", 0.5554, 0.7203, 0.98], ["In", 0.7576, 0.4915, 0.0024], ["O", 0.8308, 0.3384, 0.9802], ["Al", 0.2936, 0.9902, 0.4792], ["N", 0.2222, 0.4342, 0.6757], ["O", 0.1826, 0.0037, 0.5573], ["N", 0.9558, 0.9186, 0.8202], ["N", 0.188, 0.4629, 0.5845], ["Al", 0.5764, 0.8253, 0.6818], ["O", 0.9877, 0.5107, 0.4718], ["Sr", 0.848, 0.5958, 0.7064], ["O", 0.2103, 0.5274, 0.7447], ["Al", 0.5284, 0.9683, 0.6135], ["O", 0.7418, 0.8392, 0.7996], ["N", 0.6444, 0.6819, 0.6735], ["Al", 0.5801, 0.1165, 0.6863], ["Al", 0.6491, 0.192, 0.5788], ["Al", 0.6547, 0.4495, 0.6192], ["O", 0.267, 0.211, 0.5716], ["Sr", 0.7282, 0.9121, 0.552], ["Al", 0.996, 0.8778, 0.8735], ["Al", 0.3463, 0.9074, 0.7995], ["O", 0.6491, 0.1402, 0.9812], ["O", 0.3901, 0.0114, 0.5999], ["Al", 0.5791, 0.8092, 0.9011], ["Al", 0.3039, 0.4808, 0.8304], ["O", 0.2585, 0.7469, 0.5721], ["Al", 0.7679, 0.2121, 0.5149], ["Al", 0.291, 0.76, 0.5204], ["O", 0.1242, 0.6755, 0.9703], ["Al", 0.6406, 0.6146, 0.4786], ["Al", 0.4875, 0.3214, 0.637], ["N", 0.6543, 0.7689, 0.4713], ["Al", 0.2374, 0.3763, 0.7276], ["O", 0.2747, 0.8986, 0.8408], ["Al", 0.7953, 0.769, 0.8435], ["Al", 0.7695, 0.8679, 0.7489], ["Al", 0.2279, 0.4477, 0.9087], ["O", 0.5277, 0.9417, 0.8868], ["Al", 0.5303, 0.0978, 0.4998], ["O", 0.7981, 0.0144, 0.758], ["N", 0.8966, 0.7897, 0.7399], ["Sr", 0.8056, 0.0134, 0.6429], ["O", 0.4728, 0.1371, 0.8453], ["Al", 0.0607, 0.858, 0.5078], ["Al", 0.2518, 0.5925, 0.5649], ["O", 0.6895, 0.452, 0.7121], ["O", 0.1155, 0.0078, 0.6339], ["N", 0.977, 0.1167, 0.6998], ["O", 0.2064, 0.3764, 0.8204], ["Al", 0.3792, 0.7022, 0.715], ["Al", 0.8362, 0.1221, 0.725], ["O", 0.786, 0.2481, 0.5645], ["O", 0.7703, 0.3859, 0.6398], ["N", 0.9228, 0.3776, 0.6914], ["Al", 0.0401, 0.7763, 0.7199], ["Al", 0.3152, 0.328, 0.9606], ["Al", 0.0627, 0.0044, 0.5864], ["O", 0.2738, 0.6776, 0.6822], ["O", 0.2944, 0.4764, 0.9554], ["O", 0.9445, 0.4537, 0.5417], ["Al", 0.8137, 0.0018, 0.8094], ["O", 0.0191, 0.7167, 0.5139], ["O", 0.691, 0.0268, 0.8359], ["O", 0.7156, 0.3024, 0.8135], ["O", 0.3393, 0.4992, 0.8787], ["Al", 0.955, 0.049, 0.936], ["O", 0.7506, 0.551, 0.5067], ["O", 0.3679, 0.5906, 0.6004], ["O", 0.5816, 0.6644, 0.7859], ["O", 0.4838, 0.1989, 0.661], ["Al", 0.5875, 0.5458, 0.6925], ["Al", 0.1795, 0.1835, 0.9435], ["O", 0.6791, 0.8072, 0.9385], ["N", 0.6466, 0.0514, 0.5945], ["Al", 0.599, 0.7883, 0.8093], ["N", 0.8935, 0.9156, 0.9635], ["O", 0.2801, 0.0665, 0.9393], ["O", 0.1128, 0.3057, 0.747], ["Al", 0.0965, 0.6137, 0.4879], ["O", 0.6633, 0.5738, 0.5937], ["Sr", 0.5917, 0.4168, 0.5307], ["O", 0.4225, 0.4764, 0.7995], ["N", 0.4054, 0.9007, 0.4529], ["Al", 0.0506, 0.6575, 0.9263], ["O", 0.8053, 0.0691, 0.508], ["Al", 0.1731, 0.5711, 0.6956], ["O", 0.8524, 0.83, 0.8846], ["Al", 0.7663, 0.3343, 0.6919], ["O", 0.9728, 0.3508, 0.8125], ["O", 0.987, 0.1869, 0.5296], ["Al", 0.4231, 0.7348, 0.581], ["Al", 0.6511, 0.7096, 0.6206], ["O", 0.3336, 0.9907, 0.7589], ["Al", 0.5452, 0.0074, 0.8412], ["O", 0.6329, 0.5657, 0.9693], ["O", 0.6351, 0.8774, 0.728], ["O", 0.2209, 0.6075, 0.8238], ["O", 0.5047, 0.5491, 0.4868], ["Sr", 0.0263, 0.5288, 0.84], ["Al", 0.4641, 0.5933, 0.7735], ["N", 0.0564, 0.124, 0.9675], ["O", 0.5817, 0.9737, 0.6639], ["O", 0.6488, 0.5656, 0.4299], ["N", 0.245, 0.6005, 0.5108], ["Sr", 0.743, 0.1926, 0.8714], ["Al", 0.9209, 0.4029, 0.6412], ["O", 0.9365, 0.0833, 0.5966], ["O", 0.3804, 0.0753, 0.513], ["O", 0.132, 0.6516, 0.4399], ["Al", 0.3117, 0.0727, 0.562], ["O", 0.4689, 0.5806, 0.7221], ["O", 0.4401, 0.8357, 0.7068], ["Al", 0.2881, 0.4849, 0.6304], ["O", 0.8322, 0.1369, 0.9337], ["Sr", 0.5271, 0.4629, 0.9228], ["Al", 0.5171, 0.8373, 0.49], ["Al", 0.4956, 0.9399, 0.7453], ["Al", 0.9916, 0.2678, 0.7191], ["O", 0.5871, 0.9636, 0.5052], ["O", 0.079, 0.7628, 0.8906], ["N", 0.3589, 0.3998, 0.4517], ["Al", 0.106, 0.2892, 0.7999], ["N", 0.4432, 0.7668, 0.5294], ["N", 0.2374, 0.2939, 0.9131], ["N", 0.5024, 0.9056, 0.7995], ["O", 0.8716, 0.2463, 0.7511], ["N", 0.0222, 0.0253, 0.8878], ["Al", 0.0961, 0.0264, 0.6865], ["O", 0.7688, 0.7868, 0.6037], ["Al", 0.743, 0.2383, 0.9556], ["N", 0.7222, 0.1774, 0.6928], ["N", 0.7855, 0.3257, 0.4812], ["Al", 0.8684, 0.4535, 0.4976], ["O", 0.9587, 0.5259, 0.6157], ["O", 0.3605, 0.3589, 0.6163], ["Al", 0.9306, 0.215, 0.5749], ["Sr", 0.4906, 0.1191, 0.9273], ["Sr", 0.7406, 0.9653, 0.455], ["O", 0.3472, 0.7053, 0.7658], ["N", 0.2084, 0.8592, 0.49], ["O", 0.9969, 0.3135, 0.6059], ["Sr", 0.2633, 0.1034, 0.8647], ["O", 0.3848, 0.4096, 0.5348], ["O", 0.235, 0.2404, 0.9891], ["Sr", 0.5224, 0.2819, 0.7923], ["Sr", 0.8613, 0.6401, 0.565], ["Al", 0.9521, 0.0521, 0.5153], ["O", 0.5434, 0.453, 0.6539], ["O", 0.9885, 0.963, 0.4752], ["Al", 0.3604, 0.4946, 0.494], ["Sr", 0.2722, 0.8734, 0.6466], ["O", 0.5879, 0.3234, 0.597], ["O", 0.8836, 0.1361, 0.8212], ["O", 0.1185, 0.1496, 0.817], ["Sr", 0.2028, 0.2214, 0.6398], ["O", 0.9113, 0.6832, 0.9428], ["O", 0.6466, 0.7537, 0.8575], ["O", 0.458, 0.3013, 0.9627], ["O", 0.2352, 0.0909, 0.6932], ["Sr", 0.2862, 0.7344, 0.883], ["O", 0.2103, 0.0957, 0.452], ["O", 0.4745, 0.7243, 0.9233], ["O", 0.338, 0.2671, 0.7391], ["O", 0.4938, 0.0837, 0.7275], ["O", 0.1126, 0.8835, 0.6978], ["Al", 0.0345, 0.4448, 0.5812], ["Al", 0.2108, 0.6467, 0.7765], ["Al", 0.2983, 0.3516, 0.5687], ["O", 0.901, 0.6855, 0.8215], ["Al", 0.8519, 0.2738, 0.7994], ["Al", 0.337, 0.1185, 0.729], ["O", 0.5873, 0.1244, 0.451], ["O", 0.6092, 0.2005, 0.5269], ["O", 0.0987, 0.7418, 0.7689], ["O", 0.0464, 0.6444, 0.6967], ["Al", 0.9635, 0.789, 0.7895], ["N", 0.5192, 0.8053, 0.6153], ["Al", 0.8262, 0.8039, 0.934], ["O", 0.6543, 0.2961, 0.9206], ["O", 0.1059, 0.534, 0.904], ["O", 0.9828, 0.931, 0.5461], ["Al", 0.0105, 0.0666, 0.837]]}, "structure_after_r2scan": {"lattice_angstrom": [[11.81, 0.0, 0.0], [0.0, 11.81, 0.0], [0.0, 0.0, 34.91]], "sites_fractional": [["In", 0.0576, 0.0247, 0.425], ["In", 0.2734, 0.2566, 0.4299], ["In", 0.0235, 0.5244, 0.4149], ["In", 0.2597, 0.7697, 0.4318], ["In", 0.4863, 0.9976, 0.414], ["In", 0.7247, 0.2572, 0.4303], ["In", 0.484, 0.4777, 0.4212], ["In", 0.7017, 0.7146, 0.4148], ["P", 0.1297, 0.3657, 0.3832], ["P", 0.3681, 0.1338, 0.3779], ["P", 0.1345, 0.8745, 0.3814], ["P", 0.373, 0.6318, 0.3846], ["P", 0.6207, 0.3631, 0.3787], ["P", 0.8798, 0.1273, 0.3912], ["P", 0.6265, 0.8798, 0.3754], ["P", 0.8721, 0.631, 0.3792], ["In", 0.998, 0.2501, 0.3402], ["In", 0.2492, 0.0, 0.3373], ["In", 0.0024, 0.7546, 0.3383], ["In", 0.2525, 0.5016, 0.3407], ["In", 0.4984, 0.2464, 0.3359], ["In", 0.7624, 0.0089, 0.3388], ["In", 0.493, 0.7447, 0.3377], ["In", 0.7484, 0.4961, 0.3389], ["P", 0.125, 0.125, 0.296], ["P", 0.375, 0.375, 0.296], ["P", 0.125, 0.625, 0.296], ["P", 0.375, 0.875, 0.296], ["P", 0.625, 0.125, 0.296], ["P", 0.875, 0.375, 0.296], ["P", 0.625, 0.625, 0.296], ["P", 0.875, 0.875, 0.296], ["In", 0.0, 0.0, 0.2537], ["In", 0.25, 0.25, 0.2537], ["In", 0.0, 0.5, 0.2537], ["In", 0.25, 0.75, 0.2537], ["In", 0.5, 0.0, 0.2537], ["In", 0.75, 0.25, 0.2537], ["In", 0.5, 0.5, 0.2537], ["In", 0.75, 0.75, 0.2537], ["P", 0.125, 0.375, 0.2114], ["P", 0.375, 0.125, 0.2114], ["P", 0.125, 0.875, 0.2114], ["P", 0.375, 0.625, 0.2114], ["P", 0.625, 0.375, 0.2114], ["P", 0.875, 0.125, 0.2114], ["P", 0.625, 0.875, 0.2114], ["P", 0.875, 0.625, 0.2114], ["In", 0.0, 0.25, 0.1691], ["In", 0.25, 0.0, 0.1691], ["In", 0.0, 0.75, 0.1691], ["In", 0.25, 0.5, 0.1691], ["In", 0.5, 0.25, 0.1691], ["In", 0.75, 0.0, 0.1691], ["In", 0.5, 0.75, 0.1691], ["In", 0.75, 0.5, 0.1691], ["P", 0.125, 0.125, 0.1269], ["P", 0.375, 0.375, 0.1269], ["P", 0.125, 0.625, 0.1269], ["P", 0.375, 0.875, 0.1269], ["P", 0.625, 0.125, 0.1269], ["P", 0.875, 0.375, 0.1269], ["P", 0.625, 0.625, 0.1269], ["P", 0.875, 0.875, 0.1269], ["In", 0.0014, 0.9989, 0.0855], ["In", 0.2485, 0.2532, 0.0819], ["In", 0.996, 0.504, 0.0848], ["In", 0.2547, 0.7523, 0.0826], ["In", 0.5067, 0.9879, 0.0837], ["In", 0.7506, 0.2491, 0.0873], ["In", 0.4905, 0.5083, 0.0838], ["In", 0.7472, 0.7498, 0.0826], ["P", 0.1128, 0.3833, 0.0399], ["P", 0.3756, 0.1101, 0.0445], ["P", 0.1265, 0.8811, 0.0409], ["P", 0.3831, 0.6389, 0.036], ["P", 0.6288, 0.3806, 0.0483], ["P", 0.8683, 0.1195, 0.0469], ["P", 0.6213, 0.8617, 0.0349], ["P", 0.8766, 0.6285, 0.0401], ["In", 0.9826, 0.2442, 0.0019], ["In", 0.2132, 0.0358, 0.9988], ["In", 0.9854, 0.7757, 0.9983], ["In", 0.214, 0.5472, 0.0033], ["In", 0.5246, 0.2308, 0.0135], ["In", 0.7607, 0.9932, 0.9996], ["In", 0.549, 0.7089, 0.9819], ["In", 0.7593, 0.485, 0.0015], ["O", 0.8294, 0.3299, 0.9797], ["Al", 0.292, 0.9788, 0.479], ["N", 0.2231, 0.4197, 0.6789], ["O", 0.1798, 0.9888, 0.5592], ["N", 0.9452, 0.904, 0.8219], ["N", 0.1825, 0.4504, 0.5863], ["Al", 0.5648, 0.8131, 0.6816], ["O", 0.9848, 0.5023, 0.4732], ["Sr", 0.8415, 0.5796, 0.7063], ["O", 0.2035, 0.5122, 0.7478], ["Al", 0.5203, 0.9582, 0.6154], ["O", 0.7352, 0.8192, 0.8002], ["N", 0.6355, 0.6698, 0.6749], ["Al", 0.568, 0.1049, 0.6887], ["Al", 0.6439, 0.1799, 0.5799], ["Al", 0.6498, 0.4396, 0.6208], ["O", 0.2677, 0.1976, 0.5697], ["Sr", 0.7271, 0.9045, 0.5538], ["Al", 0.9895, 0.8628, 0.8746], ["Al", 0.3392, 0.8631, 0.7978], ["O", 0.6468, 0.134, 0.9812], ["O", 0.3823, 0.0076, 0.6022], ["Al", 0.5722, 0.7933, 0.9027], ["Al", 0.2904, 0.4649, 0.8316], ["O", 0.2547, 0.7338, 0.5742], ["Al", 0.7614, 0.2019, 0.5158], ["Al", 0.2882, 0.7492, 0.5223], ["O", 0.1179, 0.6663, 0.9718], ["Al", 0.6381, 0.6052, 0.4805], ["Al", 0.4848, 0.3119, 0.6382], ["N", 0.6517, 0.7595, 0.473], ["Al", 0.2298, 0.3569, 0.7294], ["O", 0.27, 0.8665, 0.84], ["Al", 0.7907, 0.7565, 0.8451], ["Al", 0.761, 0.8512, 0.7496], ["Al", 0.2191, 0.4343, 0.9096], ["O", 0.5152, 0.9238, 0.8884], ["Al", 0.5286, 0.0861, 0.5004], ["O", 0.7884, 0.9979, 0.7595], ["N", 0.8882, 0.7725, 0.7412], ["Sr", 0.7978, 0.0042, 0.6451], ["O", 0.4666, 0.1179, 0.8469], ["Al", 0.0597, 0.8492, 0.5092], ["Al", 0.2495, 0.5787, 0.5667], ["O", 0.6804, 0.4402, 0.7141], ["O", 0.1144, 0.9962, 0.6347], ["N", 0.9638, 0.0986, 0.7009], ["O", 0.1902, 0.3627, 0.8232], ["Al", 0.3709, 0.691, 0.7175], ["Al", 0.8255, 0.107, 0.7268], ["O", 0.7813, 0.2337, 0.5657], ["O", 0.764, 0.3767, 0.642], ["N", 0.914, 0.3629, 0.6937], ["Al", 0.0311, 0.7591, 0.7208], ["Al", 0.3075, 0.3142, 0.9608], ["Al", 0.058, 0.9965, 0.5873], ["O", 0.2625, 0.6653, 0.6864], ["O", 0.287, 0.4632, 0.9563], ["O", 0.9404, 0.4456, 0.5436], ["Al", 0.8034, 0.9851, 0.8106], ["O", 0.0176, 0.7081, 0.5157], ["O", 0.6803, 0.0043, 0.8375], ["O", 0.7026, 0.2847, 0.813], ["O", 0.3285, 0.488, 0.8796], ["Al", 0.9487, 0.0376, 0.9359], ["O", 0.7474, 0.5413, 0.5089], ["O", 0.3603, 0.5786, 0.604], ["O", 0.5724, 0.6396, 0.7914], ["O", 0.4706, 0.1895, 0.6632], ["Al", 0.5796, 0.5349, 0.6943], ["Al", 0.1724, 0.1683, 0.9418], ["O", 0.6715, 0.7962, 0.9406], ["N", 0.6392, 0.0403, 0.5966], ["Al", 0.5947, 0.7678, 0.8111], ["N", 0.8877, 0.9056, 0.9646], ["O", 0.2729, 0.0509, 0.939], ["O", 0.1032, 0.2896, 0.7487], ["Al", 0.0941, 0.6049, 0.4895], ["O", 0.6568, 0.5633, 0.595], ["Sr", 0.5874, 0.4075, 0.5323], ["O", 0.4074, 0.4581, 0.8003], ["N", 0.4054, 0.8907, 0.454], ["Al", 0.0418, 0.6448, 0.9283], ["O", 0.8034, 0.0609, 0.5086], ["Al", 0.1673, 0.5532, 0.6985], ["O", 0.8465, 0.8166, 0.8866], ["Al", 0.7576, 0.3224, 0.6937], ["O", 0.9608, 0.3339, 0.8146], ["O", 0.9892, 0.1727, 0.5329], ["Al", 0.4191, 0.7222, 0.5832], ["Al", 0.6442, 0.6975, 0.6221], ["O", 0.3273, 0.9651, 0.7617], ["Al", 0.534, 0.9853, 0.842], ["O", 0.6291, 0.5567, 0.9708], ["O", 0.6267, 0.8616, 0.7288], ["O", 0.2089, 0.5925, 0.8255], ["O", 0.5018, 0.5411, 0.489], ["Sr", 0.015, 0.511, 0.8422], ["Al", 0.4555, 0.5746, 0.7758], ["N", 0.05, 0.1125, 0.9675], ["O", 0.5693, 0.9642, 0.6658], ["O", 0.647, 0.556, 0.432], ["N", 0.242, 0.591, 0.5128], ["Sr", 0.7199, 0.1778, 0.8709], ["Al", 0.9156, 0.3895, 0.6433], ["O", 0.9296, 0.0696, 0.5989], ["O", 0.3791, 0.0616, 0.5132], ["O", 0.1302, 0.6432, 0.4417], ["Al", 0.3083, 0.0588, 0.5605], ["O", 0.4608, 0.5703, 0.7247], ["O", 0.4318, 0.8221, 0.7083], ["Al", 0.2799, 0.4653, 0.6321], ["O", 0.8264, 0.1271, 0.9326], ["Sr", 0.519, 0.4561, 0.9244], ["Al", 0.5145, 0.8271, 0.4916], ["Al", 0.4894, 0.9234, 0.7469], ["Al", 0.9836, 0.2498, 0.7196], ["O", 0.586, 0.9529, 0.5068], ["O", 0.0716, 0.7494, 0.8929], ["N", 0.3577, 0.3917, 0.4536], ["Al", 0.0939, 0.2735, 0.8013], ["N", 0.4405, 0.7587, 0.532], ["N", 0.2312, 0.2814, 0.9138], ["N", 0.4956, 0.8824, 0.8008], ["O", 0.8667, 0.2275, 0.7532], ["N", 0.0199, 0.0098, 0.8888], ["Al", 0.0853, 0.0121, 0.687], ["O", 0.7607, 0.7764, 0.6055], ["Al", 0.7405, 0.2308, 0.9547], ["N", 0.7098, 0.1666, 0.6956], ["N", 0.7828, 0.3168, 0.4831], ["Al", 0.8659, 0.445, 0.4993], ["O", 0.9541, 0.5147, 0.6185], ["O", 0.3576, 0.3442, 0.6167], ["Al", 0.9255, 0.2015, 0.5769], ["Sr", 0.4781, 0.106, 0.9273], ["Sr", 0.7384, 0.9547, 0.4556], ["O", 0.3372, 0.6999, 0.7694], ["N", 0.2077, 0.8487, 0.4913], ["O", 0.9849, 0.3033, 0.6071], ["Sr", 0.2535, 0.0672, 0.8634], ["O", 0.3798, 0.4044, 0.5373], ["O", 0.2298, 0.2236, 0.989], ["Sr", 0.5093, 0.2628, 0.792], ["Sr", 0.8589, 0.6307, 0.5671], ["Al", 0.9495, 0.0425, 0.516], ["O", 0.5379, 0.4419, 0.6554], ["O", 0.989, 0.9549, 0.4763], ["Al", 0.3575, 0.4866, 0.4957], ["Sr", 0.2495, 0.8393, 0.6449], ["O", 0.5851, 0.3115, 0.5989], ["O", 0.8695, 0.1203, 0.8241], ["O", 0.1073, 0.1334, 0.818], ["Sr", 0.2624, 0.1652, 0.6405], ["O", 0.9027, 0.6702, 0.9449], ["O", 0.643, 0.7392, 0.8597], ["O", 0.4509, 0.2901, 0.9629], ["O", 0.2235, 0.0698, 0.699], ["Sr", 0.2783, 0.7128, 0.8852], ["O", 0.2093, 0.0855, 0.4526], ["O", 0.4691, 0.7062, 0.925], ["O", 0.3273, 0.2461, 0.7436], ["O", 0.4831, 0.0689, 0.7303], ["O", 0.0959, 0.8662, 0.6962], ["Al", 0.0282, 0.4326, 0.5834], ["Al", 0.1998, 0.6327, 0.7785], ["Al", 0.2914, 0.3393, 0.5694], ["O", 0.8965, 0.6722, 0.8238], ["Al", 0.841, 0.2573, 0.8008], ["Al", 0.3251, 0.0957, 0.7343], ["O", 0.5865, 0.1141, 0.4526], ["O", 0.6047, 0.1895, 0.5283], ["O", 0.0908, 0.7299, 0.7699], ["O", 0.0395, 0.6252, 0.6992], ["Al", 0.955, 0.7746, 0.7906], ["N", 0.5107, 0.7948, 0.6187], ["Al", 0.819, 0.792, 0.9357], ["O", 0.6508, 0.2926, 0.921], ["O", 0.0959, 0.5197, 0.9067], ["O", 0.979, 0.9218, 0.5472], ["Al", 0.9985, 0.0525, 0.8383]]}, "definitions": "The barrier for holes is the channel's valence edge less the insulator's, and that for electrons is the insulator's conduction edge less the channel's. By our own rule, the glass's valence edge passes over one filled level for every 20 anions, which in oxides usually puts it 0.2 to 0.7 eV under the highest, and with nitrogen can put it further. Its conduction edge passes over up to as many empty levels that are spread over fewer than ten atoms.", "run_times": ["r²SCAN and HSE06 on the channel's crystal in our DFT code (8 atoms): 28 s on 16 vCPUs (AMD EPYC).", "melt, quench and vibrations of the glass with PET-MAD, 6 runs (125 atoms): 2,870 to 3,798 s each on 4 vCPUs (AMD EPYC).", "r²SCAN relaxation of the glass in our DFT code, 6 runs (125 atoms): 158 to 760 s each on 16 vCPUs (AMD EPYC, Intel Xeon).", "levels of the glass in our DFT code, once with HSE06 and twice with dielectric-dependent PBE0, 6 runs (125 atoms): 199 to 516 s each on 16 vCPUs (AMD EPYC, Intel Xeon).", "melt and quench of the insulator on the channel with PET-MAD, 10 runs (269 atoms): 1,172 to 1,693 s each on 16 vCPUs (AMD EPYC, Intel Xeon).", "r²SCAN relaxation of the stack in our DFT code, 10 runs (269 atoms): 198 to 366 s each on 16 vCPUs (AMD EPYC, Intel Xeon)."]}